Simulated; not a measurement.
{"formula": "Cs3ThPu2Te6", "space_group": "C2/m", "property": "relaxed structure and formation energy", "method": {"name": "r²SCAN+rVV10", "program": "dft", "known_error": "On compounds of Pa to Cm in our tests, with or without rVV10, it missed over 50 measured formation enthalpies by 0.07 to 0.08 eV per atom and 147 volumes by 2.2% on average. Its competing phases and elements may have used any of our builds. Put on one zero, their energies agreed within 0.13 meV per atom in nine of ten, but about one magnetic run in fifty ended in another state."}, "notes": ["A learned potential took the relaxation's first steps, and DFT finished it. No distortion of lower symmetry was looked for, except any that an order of spins or orbitals brings, so the crystal may be unstable against one.", "The hull is built from a list of measured and predicted phases of these elements, in the same method. Most of those were relaxed by a learned potential and then loosely by DFT, which in a few left the potential's cell as it was.", "In our tests the cohesive energies of Th to Cm missed by up to 1 eV per atom.", "The density takes Pu's mass number as 244.", "The states at the Fermi level are averaged over about 0.1 eV.", "A label such as Cs1 counts that element's sites, in the structure's order.", "The formation energy is relative to bcc Cs, fcc Th, distorted δ-Pu (not its usual form, antiferromagnetic in r²SCAN+rVV10, unlike the real metal) and trigonal Te.", "Our list of phases has no other structure of this formula, so none was compared.", "A partly filled 5f shell has several states in r²SCAN, and a calculation can end in one that is up to 0.1 eV per atom above the lowest, with another gap and another ranking of the magnetic orders. In our tests, r²SCAN's volumes for metals with moments on plutonium ran from 6% too small to 10% too large.", "The moments on plutonium are the spins alone, without the orbital moment, which opposes the spin and is usually as large or larger. The real moments on plutonium, and their order, may be quite different, and in many such metals they vanish. With five 5f electrons plutonium's real moment is about 1 μB at most, and with six it is zero, so a larger spin here doesn't mean a larger real moment.", "Thorium and plutonium have no stable isotopes, so this crystal is radioactive.", "r²SCAN+rVV10 can give a metal moments that are too large, or that the real one lacks, and can choose the wrong order."], "caution": "Some of these results are doubtful; see the notes after them.", "values": {"formation_energy_eV_per_atom": -1.484, "energy_above_hull_meV_per_atom": 0, "cohesive_energy_eV_per_atom": 4.08, "band_gap_eV": 0.0, "states_at_fermi_level_per_eV_per_atom": 0.62, "unenhanced_sommerfeld_coefficient_mJ_per_K2_per_mol_of_atoms": 1.46, "density_g_per_cm3": 6.31, "volume_Å3_per_atom": 41.35, "magnetic_order": "antiferromagnetic", "kind_of_order_is_decided_in_this_method": true, "net_moment_μB_per_formula_unit": 0.0, "dimensions_of_bonding": 3, "is_polar": false, "nearest_neighbours_Å": {"Th–Te": 3.15, "Pu–Te": 3.21, "Cs–Te": 3.78}, "neighbours": {"Cs1": "6 Te (4 at 3.78 and 2 at 3.83 Å) [CsTe₆ octahedron, angles 74 to 106°]", "Cs2": "6 Te (2 at 3.78, 2 at 3.80 and 2 at 3.81 Å) [CsTe₆ octahedron, angles 74 to 106°]", "Th": "6 Te (4 at 3.15 and 2 at 3.16 Å) [ThTe₆ octahedron]", "Pu": "6 Te (2 at 3.21 and 4 at 3.22 Å) [PuTe₆ octahedron, angles 85 to 94°]", "Te1": "1 Th at 3.16 Å, 2 Pu at 3.22 Å and 3 Cs (2 at 3.80 and 1 at 3.83 Å)", "Te2": "1 Th at 3.15 Å, 2 Pu at 3.21 and 3.22 Å and 3 Cs (2 at 3.78 and 1 at 3.81 Å)"}, "lowest_mixture_of_other_formulas": [{"formula": "CsPu2Te3", "space_group": "P6_3/mmc", "share_of_atoms": 0.5, "formation_energy_eV_per_atom": -1.468, "structure_is_from": "Alexandria"}, {"formula": "Cs2ThTe3", "space_group": "C2/m", "share_of_atoms": 0.5, "formation_energy_eV_per_atom": -1.466, "structure_is_from": "Alexandria"}], "energy_above_that_mixture_meV_per_atom": -17}, "structure": {"cell": {"a": 8.026, "b": 13.944, "c": 9.265, "beta": 106.87}, "sites": [["Cs", "2a", 0, 0, 0], ["Cs", "4g", 0, 0.3306, 0], ["Th", "2d", 0, 0.5, 0.5], ["Pu", "4h", 0, 0.1668, 0.5], ["Te", "4i", 0.2381, 0, 0.6972], ["Te", "8j", 0.2289, 0.3366, 0.6959]], "relaxed_in": "r²SCAN+rVV10", "before_relaxation": {"source": "a calculated one from the Alexandria database", "space_group": "C2/m", "cell": {"a": 8.079, "b": 13.993, "c": 9.319, "beta": 106.79}, "sites": [["Cs", "2a", 0, 0, 0], ["Cs", "4g", 0, 0.332, 0], ["Th", "2d", 0, 0.5, 0.5], ["Pu", "4h", 0, 0.1666, 0.5], ["Te", "4i", 0.2348, 0, 0.6928], ["Te", "8j", 0.2289, 0.3352, 0.6924]]}}, "notes_on_the_results": {"notes": ["Through its 6 Te, Th shares edges with 6 Pu. Through its 6 Te, Pu shares edges with 3 Th and 3 Pu. That count leaves out Cs.", "In its magnetic order, a distortion strains the crystal by up to 0.3% and shifts atoms by up to 0.01 Å, which is averaged out in the structure that is given.", "Any gap is under 0.05 eV. Its Fermi level lies less than 0.1 eV above a gap of about 0.4 eV, with 2 electrons between them for every 24 atoms. Spin–orbit coupling, which is left out, splits the 5f bands of plutonium, and DFT can miss strong correlation in them, so the real states at the Fermi level may be quite different.", "A further run with spin–orbit coupling didn't finish."]}, "run_times": {"relaxation_and_ground_state": ["The learned potential PET-OMat, first guess at the structure, which DFT may not use (12 atoms): 8 s on 4 vCPUs (Intel Xeon).", "r²SCAN+rVV10 single point (12 atoms, 3×3×3 k-mesh, spin-polarised): 64 s on 4 vCPUs (AMD EPYC).", "r²SCAN+rVV10 single point, 17 runs (spin-polarised, light settings): from 15 s (12 atoms, 63 k-points) to 23 min (24 atoms, 48 k-points) on 16 vCPUs, summing to 57 min.", "r²SCAN+rVV10 relaxation, 4 runs (spin-polarised): from 2.6 min (12 atoms, 180 k-points, 2 steps) to 33 min (24 atoms, 90 k-points, 4 steps) on 16 vCPUs, summing to 61 min.", "r²SCAN+rVV10 single point with band energies, with its SCF unconverged, 4 runs (24 atoms, 90 k-points, bands at 145 k-points, spin-polarised): 15 to 51 min each on 16 vCPUs (AMD EPYC), summing to 1.9 h.", "r²SCAN+rVV10 single point with band energies, 2 runs (24 atoms, 90 k-points, bands at 145 k-points, spin-polarised): 70 min to 2.3 h each on 32 vCPUs.", "r²SCAN+rVV10 single point with density of states (24 atoms, 24 k-points, 192-point k-mesh for the density of states, spin-polarised): 48 min on 16 vCPUs (AMD EPYC).", "r²SCAN+rVV10+SOC single point with density of states, with its SCF unconverged (24 atoms, 24 k-points, 192-point k-mesh for the density of states): 61 min on 16 vCPUs (AMD EPYC).", "r²SCAN+rVV10+SOC single point with density of states, unfinished (24 atoms, 24 k-points, 192-point k-mesh for the density of states): 5.0 h on 32 vCPUs (Intel Xeon).", "Together these used 361 vCPU-hours."]}}